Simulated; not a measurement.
{"formula": "Pd9Ga2Te", "space_group": "P4/mmm", "property": "electric field gradients and quadrupole couplings", "method": {"name": "r²SCAN", "program": "our DFT code", "known_error": "In our tests on 74 crystals, 83 quadrupole couplings of various elements lay typically 10% from the measured ones, and within 25% four times in five, though small ones can be far off."}, "notes": ["The gradients are for atoms at rest. Vzz is the tensor's principal value of largest size. A coupling is the size of eQVzz/h, for the isotope's tabulated quadrupole moment Q (Stone, IAEA, INDC(NDS)-0833, 2021). A site's number counts its element's sites in the structure's order.", "Spin–orbit coupling is left out, which can move the gradients at and beside Te. In our tests it moved some heavy elements' by next to nothing, and Bi's in Bi₂Se₃ by over half."], "caution": "Some of these results are doubtful; see the notes after them.", "values": {"sites": {"Pd1": {"Vzz_1e21_V_per_m2": -9.71, "asymmetry": 0.0, "isotope": "105Pd", "quadrupole_coupling_size_MHz": 155, "highest_NQR_line_MHz": 46.5}, "Pd2": {"Vzz_1e21_V_per_m2": -5.85, "asymmetry": 0.11, "isotope": "105Pd", "quadrupole_coupling_size_MHz": 93.3, "highest_NQR_line_MHz": 27.9}, "Pd3": {"Vzz_1e21_V_per_m2": -4.77, "asymmetry": 0.0, "isotope": "105Pd", "quadrupole_coupling_size_MHz": 76.1, "highest_NQR_line_MHz": 22.8}, "Pd4": {"Vzz_1e21_V_per_m2": -7.33, "asymmetry": 0.1, "isotope": "105Pd", "quadrupole_coupling_size_MHz": 117, "highest_NQR_line_MHz": 35.0}, "Ga": {"Vzz_1e21_V_per_m2": -0.16, "asymmetry": 0.0, "Vzz_axis": "along c", "isotope": "69Ga", "quadrupole_coupling_size_MHz": 0.644, "highest_NQR_line_MHz": 0.322}, "Te": {"Vzz_1e21_V_per_m2": 8.12, "asymmetry": 0.0}}}, "structure": {"cell": {"a": 3.958, "c": 11.721}, "sites": [["Pd", "1a", 0, 0, 0], ["Pd", "2e", 0, 0.5, 0.5], ["Pd", "2g", 0, 0, 0.3372], ["Pd", "4i", 0, 0.5, 0.1764], ["Ga", "2h", 0.5, 0.5, 0.3433], ["Te", "1c", 0.5, 0.5, 0]], "relaxed_in": "r²SCAN", "starting_structure": "a calculated one from the Alexandria database"}, "ground_state": {"method": "r²SCAN", "program": "our DFT code", "energy_above_hull_meV_per_atom": 59, "magnetic_order": "none"}, "notes_on_the_results": {"notes": ["By Löwdin's projections, Ga's p orbital along the axis of Vzz holds 0.69 electrons, and the two across it 0.68 each on average. These counts move charge from anions to cations, so they compare only between sites with like neighbours, and to about 0.03 electron. In our tests an imbalance of under 0.2 electron followed the gradient poorly.", "The gradient at Pd1, Pd2, Pd3 and Pd4 is what is left of large parts that cancel. In our repeats of gradients over 0.3 × 10²¹ V/m² that passed our other checks, our DFT code's and VASP's sizes differed by over a quarter at 3 of 36 sites of Pd and 12 of 55 of Pt.", "At Pd1, Pd2, Pd3, Pd4 and Te, a coarser mesh of k-points may change the gradient by up to a quarter, or by 0.04 × 10²¹ V/m² where it is small."]}, "run_times": {"this_property": ["Our DFT code, r²SCAN single point with electric field gradients (12 atoms, 1,014 k-points): 14 s on 16 vCPUs (AMD EPYC).", "Our DFT code, r²SCAN single point with electric field gradients (12 atoms, 486 k-points): 26 s on 4 vCPUs (AMD EPYC).", "Our DFT code, r²SCAN single point (12 atoms, 486 k-points): 38 s on 4 vCPUs (AMD EPYC).", "Together these used 8.0 vCPU-minutes."]}}